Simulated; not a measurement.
{"fragment": "SiCl4", "formula": "SiCl4", "covered_by": "(Cp)*, 6 in the cell, or 3.3 a nm²", "abbreviations": {"Cp": "cyclopentadienyl, C5H5"}, "face": "C54-TiSi₂(111)", "about": "Part of a network of reactions for the thermal atomic layer deposition of TiSi2 on itself. The slab was cut from the crystal at rev-vdW-DF2's lattice (a = 4.805, b = 8.267, c = 8.541 Å), and is 6.9 Å thick, with its lowest 42% of atoms held and Si outermost. In rev-vdW-DF2 it had the lowest surface energy of 26 endings of 9 low-index faces that aren't polar, each in its smallest cell, at chemical potentials midway between those of the film's equilibria with its two neighbouring solids. In rev-vdW-DF2's tests of this slab with Cl, CO and an adatom, a finer k-mesh than the energies' moved an energy of adsorption by up to 0.01 eV (1.1%), a wider cell (where the site was the same) by 0.006 eV (0.5%), and more held layers by 0.04 eV (3.5%), where the percentages are of those energies' mean size. The film is taken to be this form of the crystal, though it may grow in another, or be amorphous.", "method": "Plane-wave PAW DFT in our DFT code. rev-vdW-DF2 made the structures and vibrations, from starts that learned potentials proposed, and r²SCAN+rVV10, optB88-vdW and RPBE are single points on those structures. optB88-vdW is close kin to rev-vdW-DF2, so their agreement shows little. RPBE has no dispersion, so it binds large fragments too weakly, to the slab and to each other. A star marks what is adsorbed. Energies are electronic, with no zero-point energy unless they say so. PET-MAD ran with D3 dispersion. The slab is Ti32Si64, with its lowest 40 atoms held, in a cell of 1.82 nm² by 27.5 Å, with a dipole correction. Its k-mesh is 2×2 shifted for structures and 2×2 shifted for energies, which are extrapolated from a Gaussian smearing of 0.2 eV. Each energy had a search for lower electronic states. rev-vdW-DF2's also tested for a magnet, and the other methods have spin only where it found one. In a bond or a structure the slab's atoms are marked (s) and the layer's (l), and z is from the slab's highest atom under the layer alone. Atoms count as bonded within 1.22 times the sum of their covalent radii plus 0.1 Å, and hollows of different stacking aren't told apart. Wavenumbers are with the slab held still, so by the reduced mass the stretch of a bond to one of its atoms is too low, by up to about half where that atom is much the lighter. The layer is held still too, so the stretch of a heavy atom's bond to one of its light atoms can be several times too low. The layer's copies are spectators, and whatever the equation names is added to them. Every structure has that same count, which stay whole on the slab but are arranged anew, and its energy is taken against the layer alone, as its own search arranged it, which needn't be the lowest way. What is added can squeeze the spectators into the rest of a small cell, which can cost more than on a wide face at this coverage. Only a metal atom that is added, bare or in a complex, may bond to spectators, and not if one of its ligands is their like. Any other bond to one counts as another species, and so as another step. Whether such a layer would form, or last at a process's temperature, isn't tested here.", "the_layer_alone_in_rev-vdW-DF2": {"copies_by_their_bonds": {"C to 1 Si": 5, "C to 1 Si and 1 Ti; H to 1 Ti": 1}}, "known_errors": ["Against 9 binding energies of H, O and small molecules on Ru, Rh and Ir, derived from measurements, the mean absolute error was 0.33 eV (29% of the mean size) in rev-vdW-DF2, 0.49 (43%) in r²SCAN+rVV10, 0.33 (29%) in optB88-vdW and 0.29 (25%) in RPBE. In rev-vdW-DF2, all of them were too strong. RPBE's error is mostly that of NH₃ and two alkanes, which it binds too weakly or not at all. In rev-vdW-DF2, 7 differences between them of over 0.2 eV (0.61 on average) were 25% off, and 100% had the right sign. So rev-vdW-DF2 missed our pass mark (0.2 eV and 25%, with differences under 50% off and 85% right in sign). Trends between faces are barely tested. No measured case had a halogen, a precursor or a large ligand, or was on Mo or a compound.", "That check is of clean faces. Among spectators only two values were checked, water's binding among O on Ru and CO's barrier to burning among O on Rh (with 0.44 of a layer, against the measured 0.5), and the mean absolute error was 0.18 eV (20% of the mean size) in rev-vdW-DF2, 0.33 (37%) in r²SCAN+rVV10, 0.18 (21%) in optB88-vdW and 0.27 (30%) in RPBE. These are too few for a pass.", "A lower arrangement may exist. A fragment that is no step's reactant has seldom had such a start.", "Of 161 random states and tops on covered faces, a search twice as long from another seed found one lower by over 0.1 eV for 29 (18%), by 1.12 eV at most, and only a higher one for 25. It found one for 1 of the 2 that had none.", "In 14 random cases with no spin in the narrower cells, VASP's r²SCAN+rVV10 gave the saddles' heights over their two ends within 0.008 eV of this program's on average (1.0% of their mean size), and 0.04 eV at worst."], "search": "The learned potential PET-MAD relaxed 56 starts, and then 32 changes to the lowest. The starts brought the free molecule down onto the layer or into a hole in it, or took its poses from the clean face, so a lower form may lie behind a barrier. Some were set aside, as one of the slab's atoms left its site (7 starts); a spectator rose out of contact with the slab (3 starts). Another learned potential relaxed the lowest again. DFT relaxed 4 of the proposed structures.", "reaction": "SiCl4(g) → SiCl4*", "its_energy_eV": {"covered": {"rev-vdW-DF2": -0.41, "r²SCAN+rVV10": -0.44, "optB88-vdW": -0.54, "RPBE": 0.35, "range": "0.89 eV, 205% of their mean size (0.13 eV without RPBE)", "signs": "differ, but only by RPBE's"}, "clean": {"rev-vdW-DF2": -0.38, "r²SCAN+rVV10": -0.39, "optB88-vdW": -0.49, "RPBE": 0.21}}, "rise_from_the_clean_face_eV": {"rev-vdW-DF2": -0.03, "r²SCAN+rVV10": -0.05, "optB88-vdW": -0.05, "RPBE": 0.14, "range": "0.19 eV, of values near zero (0.02 eV without RPBE)", "signs": "differ, but only by RPBE's"}, "in_rev-vdW-DF2": {"bonded": "it lies clear of the slab", "bonded_on_the_clean_face": "no bond to the slab", "bonds_to_the_slab_Å": "none, and the nearest contact is 4.04 Å", "own_bonds_Å": {"Cl1–Si2": 2.04, "Si2–Cl3": 2.03, "Si2–Cl4": 2.04, "Si2–Cl5": 2.04}, "bader_charge_e": -0.01, "bader_charges_e": {"Cl1": -0.73, "Si2": 2.87, "Cl3": -0.72, "Cl4": -0.72, "Cl5": -0.72}, "work_function_eV": {"the_layer_alone": 4.22, "with_it": 4.17}, "wavenumbers_cm-1": "12 16 18 36 39 44 139 142 204 208 209 395 577 587 591", "to_the_nearest_spectators_Å": ["Cl1–H(l) 2.96", "Cl1–H(l) 3.38", "Cl1–H(l) 3.57"], "structure_Å": "Cl1 0.00 0.00 3.80; Si2 1.17 -0.80 5.27; Cl3 2.87 0.29 5.47; Cl4 1.62 -2.73 4.80; Cl5 0.13 -0.77 7.02; H(l) -2.64 0.13 2.47; H(l) -2.13 -2.30 2.56; H(l) 1.25 2.75 1.90"}, "notes": ["Some of the clean face's values are from a cell of another width."], "run_times": ["a search for a fragment's layers with the learned potential PET-MAD (216 atoms): 9,488 s on 16 vCPUs (AMD EPYC).", "anneals by molecular dynamics, and relaxations with a learned potential, and not DFT (156 atoms): 101 s on one shared H100.", "relaxations with a learned potential, and not DFT, 2 runs (156 to 161 atoms): 2 to 3 s each on one shared H100.", "rev-vdW-DF2 relaxation of a slab in our DFT code, 8 runs (156 to 161 atoms): 371 to 1,609 s each on 16 vCPUs (AMD EPYC, Intel Xeon).", "rev-vdW-DF2 single point on a slab in our DFT code, with a search for lower electronic states, 4 runs (156 to 161 atoms): 84 to 486 s each on 16 vCPUs (AMD EPYC, Intel Xeon).", "a search for a fragment's poses with the learned potential PET-MAD (101 atoms): 699 s on 16 vCPUs (Intel Xeon).", "a search for a fragment's poses among spectators with the learned potential PET-MAD (161 atoms): 1,402 s on 16 vCPUs (Intel Xeon).", "r²SCAN+rVV10 single point on a slab in our DFT code, with a search for lower electronic states, 2 runs (156 to 161 atoms): 145 to 156 s each on 16 vCPUs (AMD EPYC).", "optB88-vdW single point on a slab in our DFT code, with a search for lower electronic states, 2 runs (156 to 161 atoms): 44 to 61 s each on 16 vCPUs (AMD EPYC).", "RPBE single point on a slab in our DFT code, with a search for lower electronic states, 2 runs (156 to 161 atoms): 81 to 92 s each on 16 vCPUs (Intel Xeon).", "rev-vdW-DF2 force constants of an adsorbate by finite differences in our DFT code (161 atoms): 1,087 s on 16 vCPUs (Intel Xeon)."]}